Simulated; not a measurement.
{"series": "Adatoms on one layer of pseudomorphic Zn on Cu(111)", "what_changes": "the adatom", "about": "These values are gathered from the members' own records, and the series may have further members that aren't given here. A pair of members is compared in the methods that have both. The methods disagree on it if two put it in opposite orders, each by more than any stated margin, and it's otherwise too close to tell if one is within that margin. Signs are counted likewise. A percentage is null where the mean size is within the margin. Agreement between methods doesn't show that they're right.", "quantities": [{"quantity": "barrier for hopping, in the easiest direction, in eV", "methods_and_checks": ["Plane-wave PAW in the DFT code. Sites and paths were searched on a learned potential that was corrected to each member's first method, and were converged in every semilocal one, while any hybrid's values are single points. A barrier for hopping is the highest saddle on the lowest route that was found from the adatom's lowest site to a copy of it, less that site's energy. On flat faces, mostly of metals, r²SCAN+rVV10's barriers have a median error of 26% against 87 measurements, which misses our mark of 20%. No strained, capped, alloyed or partly covered metal was among them."], "members": [{"member": "Co", "r²SCAN+rVV10": 0.045, "PBEsol": 0.062, "RPBE": 0.037}, {"member": "Cu", "r²SCAN+rVV10": 0.016, "PBEsol": 0.019, "RPBE": 0.051}, {"member": "Zn", "r²SCAN+rVV10": 0.024, "PBEsol": 0.024, "RPBE": 0.002}, {"member": "Mo", "note": "Its own record lists a doubt.", "r²SCAN+rVV10": 0.079, "PBEsol": 0.438, "RPBE": 0.474}, {"member": "Ru", "note": "Its own record lists a doubt, and the adatom is only metastable on the surface.", "r²SCAN+rVV10": 0.317, "PBEsol": 0.361, "RPBE": 0.416}, {"member": "W", "note": "Its own record lists a doubt, and the adatom is only metastable on the surface. A rearranged structure has an adsorption energy of -3.53 eV in r²SCAN+rVV10.", "r²SCAN+rVV10": 0.451, "PBEsol": 0.501, "RPBE": 0.642}], "agreement": {"margin": 0.02, "all methods": {"on_each_member's_sign": {"agree": 4, "disagree": 0, "too_close_to_tell": 2}, "on_each_pair's_order": {"agree": 12, "disagree": 1, "too_close_to_tell": 2}}, "PBEsol against r²SCAN+rVV10": {"on_each_member's_sign": {"agree": 5, "disagree": 0, "too_close_to_tell": 1}, "on_each_pair's_order": {"agree": 13, "disagree": 1, "too_close_to_tell": 1}, "mean_difference": 0.0788, "mean_absolute_difference_as_percent_of_the_mean_size": 50.8, "mean_absolute_difference_in_changes_between_members_as_percent_of_their_mean_size": 63.6}, "RPBE against r²SCAN+rVV10": {"on_each_member's_sign": {"agree": 4, "disagree": 0, "too_close_to_tell": 2}, "on_each_pair's_order": {"agree": 12, "disagree": 1, "too_close_to_tell": 2}, "mean_difference": 0.115, "mean_absolute_difference_as_percent_of_the_mean_size": 80.5, "mean_absolute_difference_in_changes_between_members_as_percent_of_their_mean_size": 88.9}}}, {"quantity": "adsorption energy, in eV", "methods_and_checks": ["Plane-wave PAW in the DFT code. Sites and paths were searched on a learned potential that was corrected to each member's first method, and were converged in every semilocal one, while any hybrid's values are single points. An adsorption energy is from the clean slab and the free atom, and is negative where the atom binds. Against 26 measured adsorption energies of metal atoms, nearly all on metals, r²SCAN+rVV10's median error is 26% (0.53 eV; always guessing the measured median gives 15%), and it binds too strongly in 21. That misses our mark of 10%."], "members": [{"member": "Co", "r²SCAN+rVV10": -2.733, "PBEsol": -3.283, "RPBE": -2.268}, {"member": "Cu", "r²SCAN+rVV10": -2.73, "PBEsol": -2.698, "RPBE": -1.97}, {"member": "Zn", "r²SCAN+rVV10": -0.599, "PBEsol": -0.547, "RPBE": -0.014}, {"member": "Mo", "note": "Its own record lists a doubt.", "r²SCAN+rVV10": -2.153, "PBEsol": -3.0, "RPBE": -2.299}, {"member": "Ru", "note": "Its own record lists a doubt, and the adatom is only metastable on the surface.", "r²SCAN+rVV10": -3.888, "PBEsol": -4.874, "RPBE": -3.899}, {"member": "W", "note": "Its own record lists a doubt, and the adatom is only metastable on the surface. A rearranged structure has an adsorption energy of -3.53 eV in r²SCAN+rVV10.", "r²SCAN+rVV10": -3.156, "PBEsol": -3.982, "RPBE": -3.227}], "agreement": {"margin": 0.02, "all methods": {"on_each_member's_sign": {"agree": 5, "disagree": 0, "too_close_to_tell": 1}, "on_each_pair's_order": {"agree": 12, "disagree": 2, "too_close_to_tell": 1}}, "PBEsol against r²SCAN+rVV10": {"on_each_member's_sign": {"agree": 6, "disagree": 0}, "on_each_pair's_order": {"agree": 13, "disagree": 1, "too_close_to_tell": 1}, "mean_difference": -0.521, "mean_absolute_difference_as_percent_of_the_mean_size": 21.6, "mean_absolute_difference_in_changes_between_members_as_percent_of_their_mean_size": 41.6}, "RPBE against r²SCAN+rVV10": {"on_each_member's_sign": {"agree": 5, "disagree": 0, "too_close_to_tell": 1}, "on_each_pair's_order": {"agree": 12, "disagree": 2, "too_close_to_tell": 1}, "mean_difference": 0.264, "mean_absolute_difference_as_percent_of_the_mean_size": 13.4, "mean_absolute_difference_in_changes_between_members_as_percent_of_their_mean_size": 35.8}}}]}